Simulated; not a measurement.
{"title": "Cl* + H* → HCl(g), at two neighbouring top atoms (Si–Cl and Si–H) on otherwise H-covered 4H-SiC(0001)", "sort": "recombinative desorption", "process": "epitaxy on 4H-SiC from the vapour, or its doping, pretreatment or contamination", "equation": "Cl* + H* → HCl(g)", "surface": "H-covered 4H-SiC(0001): the face that ends in Si. Each dangling bond bears H, except at the reacting site. The site is two neighbouring top atoms (Si and Si), of which the first bears Cl and the second H. In the equation, * marks a group on the surface.", "series": [{"series": "recombinative desorption, as the reaction changes (crystal: 4H-SiC; face: (0001); cover of the other sites: H; site: two neighbouring top atoms)", "what_changes": "the reaction", "here": "Cl* + H* → HCl(g), at two neighbouring top atoms (Si–Cl and Si–H)"}, {"series": "recombinative desorption, as the crystal changes (reaction: Cl* + H* → HCl(g); face: (0001); cover of the other sites: H; site: two neighbouring top atoms)", "what_changes": "the crystal", "here": "4H-SiC, at two neighbouring top atoms (Si–Cl and Si–H)"}, {"series": "recombinative desorption, as the face changes (reaction: Cl* + H* → HCl(g); crystal: 4H-SiC; cover of the other sites: H)", "what_changes": "the face", "here": "(0001), at two neighbouring top atoms (Si–Cl and Si–H)"}], "method": {"slab": "The slab has 8 atomic layers, and was built at the bulk's r²SCAN+rVV10 lattice constants. Its lowest two layers are held, as is the underside's ending of H. The top's reconstruction and cover were chosen, and weren't tested against others. For this record DFT relaxed all but the 36 held atoms of the slab's 120 (Si₄₈C₄₈H₂₃Cl), in a periodic cell of 10.65 by 10.65 Å at 120° (0.98 nm²) that is 25 Å high.", "dft": "Plane-wave PAW DFT in our DFT code, with a cutoff of 510 eV (around which the plane waves fade out), a 2×2 mesh of k-points shifted from Γ by 0.5 and 0.5 of a step, Gaussian smearing of 0.02 eV and a dipole correction. Each gas is one molecule in a box, at the same cutoff. Structures were converged on r²SCAN+rVV10's own forces, to 0.03 eV/Å unless a doubt says otherwise, by our optimiser, in which a learned potential only chooses the next point. Each energy is then a single point with a search for lower electronic states, magnetic ones included. The values in HSE06-D3(BJ), rev-vdW-DF2, RPBE and ωB97M-V are such single points on r²SCAN+rVV10's structures, and not those methods' own minima or saddles. RPBE has no dispersion term, so can put a state that dispersion binds, as it does a large adsorbed molecule, far too high.", "search": "Paths were searched with the potential PET-MAD (PET-MAD-S 1.6, learned from r²SCAN without spin), with D3(BJ) added. From 1 choice of reacting atoms it relaxed 80 poses with the bonds half made, tried to climb from 1 of them to saddles, and drove the bonds from 10 other starts, and found 10 paths, repeats included. One of the lowest paths was then tried in DFT. A lower path, or another reaction altogether, may exist.", "zero_point_terms": "They are harmonic, from the vibrations of 9 atoms at and around the reacting bonds, with all the others held. Each is for r²SCAN+rVV10's own states, and needn't suit a method whose value is between others.", "warnings": "The optimiser's points go through the program's interface for dynamics, which can warn of a trajectory's energy whenever the search jumps to an unrelated structure. A real change of electronic state at a given structure shows against its single point, and is then listed as a doubt."}, "known_errors": ["This sort of step missed our check against measurements. Against 6 measured barriers to the desorption of H₂ from Si, Ge and diamond, and of HCl and HBr from Ge, with zero-point terms added and the lowest of our mechanisms for each, r²SCAN+rVV10 was off by 0.33 eV on average (15% of their mean size), and too high in 4. On the same structures the error was 0.34 eV (15%) in HSE06-D3(BJ), 0.43 eV (19%) in rev-vdW-DF2, 0.49 eV (21%) in RPBE. Of 8 differences over 0.3 eV between those cases, r²SCAN+rVV10 had the right sign in 8, and was off by 0.63 eV (39%) on average. Most of the references rest on desorption peaks with an assumed prefactor, and are uncertain by about 15%. The largest misses, on diamond, are each for one mechanism. ", "In 94 random steps of this kind, a second search with two to four times the tries found a path more than 0.1 eV lower, or one with no barrier, in 6, where barriers averaged 1.0 eV. Six slower ones hadn't ended, and neither search can find a mechanism that wasn't among its routes.", "On our structures, mostly of non-metals, VASP's single points repeated 133 of r²SCAN+rVV10's barriers to 0.008 eV on average (1% of their mean size), and 159 reaction energies to 0.012 eV (1%). A finer k-mesh moved such values by under 0.01 eV on average (under 1%), and by 0.17 eV at most.", "Energies are electronic ones, extrapolated to no smearing, with no zero-point, thermal or entropy terms and no spin–orbit coupling. They hold for this slab and coverage, and the slab's size wasn't varied for this case."], "doubts": ["Some of these results are doubtful; see the notes after them."], "reacting_bonds": {"site_and_mechanism": "the two groups join and leave", "bonds_to_form": ["Cl120–H119"], "bonds_to_break": ["Si1–H119"], "bonds_free_to_break_or_stay": ["Si5–Cl120"]}, "outcome": "No saddle was found, and the barrier is unknown. A rough scan of the bonds' lengths rose 0.38 eV above both the path's start and the products apart.", "values": [{"quantity": "barrier", "definition": "No saddle was found, in r²SCAN+rVV10. The other methods didn't test that.", "eV": null}, {"quantity": "reaction energy", "definition": "The energy of the products apart less that of the surface before the step. It's negative where the step releases energy. The surface after is the lowest of 2 relaxed forms.", "eV": {"r²SCAN+rVV10": 4.18, "HSE06-D3(BJ)": 4.35, "rev-vdW-DF2": 4.09, "RPBE": 3.49, "ωB97M-V": 4.65}, "agreement": "The slab's 4 methods with dispersion agree on the sign, and span 0.56 eV, or 13% of r²SCAN+rVV10's value. RPBE, without dispersion, has the same sign as r²SCAN+rVV10.", "zero_point_term_to_add_eV": {"r²SCAN+rVV10": -0.11}}], "states": {"about": "All of these are r²SCAN+rVV10's, unless a key names another method. An atom's number is its place in the cell, and a bonded neighbour is any atom within about 1.3 times the sum of the covalent radii, which at a saddle can be a mere contact. Energies count from the surface before the step, with any arriving gas far away. Stiff vibrations are the harmonic ones above 1300 cm⁻¹, of the atoms around the reacting bonds alone. Atoms' moments are Hirshfeld's. A slab's gap and edges are those of the whole thin slab at its k-points, surface states and underside included, so they aren't the material's own. Those points omit Γ, so they can overstate even the slab's gap, and serve only to compare states. Where a molecule has no bound empty level, its LUMO is a state of its box. The dipole is the whole cell's, and is positive where its positive end is on top.", "in_order": [{"state": "the surface before the step", "is": "a minimum", "energy_eV": 0.0, "lengths_Å": {"Cl120–H119": 3.16, "Si1–H119": 1.49, "Si5–Cl120": 2.07}, "stiff_vibrations_per_cm": [2193], "bonded_neighbours_Å": {"Si1": "H119 1.49, C23 1.88, C13 1.88, C15 1.89", "Si5": "C18 1.87, C19 1.87, C15 1.87, Cl120 2.07", "H119": "Si1 1.49", "Cl120": "Si5 2.07"}, "bader_charges_e": {"Si1": 2.86, "Si5": 2.92, "H119": -0.69, "Cl120": -0.78}, "gap_eV": {"r²SCAN+rVV10": 3.15, "HSE06-D3(BJ)": 3.75}, "band_edges_from_the_vacuum_eV": {"r²SCAN+rVV10": {"highest_filled": -6.33, "lowest_empty": -3.18}, "HSE06-D3(BJ)": {"highest_filled": -6.72, "lowest_empty": -2.96}}, "dipole_e_Å": -1.07}, {"state": "the path's start", "is": "a minimum", "energy_eV": 0.0, "lengths_Å": {"Cl120–H119": 3.16, "Si1–H119": 1.49, "Si5–Cl120": 2.07}}, {"state": "the path's end", "is": "no minimum, but the point to which the atoms were dragged", "energy_eV": 4.56, "lengths_Å": {"Cl120–H119": 1.29, "Si1–H119": 3.67, "Si5–Cl120": 4.02}}, {"state": "the surface after the step", "is": "a minimum", "bonded_neighbours_Å": {"Si1": "C15 1.88, C23 1.88, C13 1.88", "Si5": "C19 1.88, C15 1.88, C18 1.88"}, "bader_charges_e": {"Si1": 2.16, "Si5": 2.16}, "moments_muB": {"cell": -2.0, "Si1": -0.61, "Si5": -0.61, "C15": -0.11}, "gap_eV": {"r²SCAN+rVV10": 1.67, "HSE06-D3(BJ)": 2.09}, "band_edges_from_the_vacuum_eV": {"r²SCAN+rVV10": {"highest_filled": -5.28, "lowest_empty": -3.61}, "HSE06-D3(BJ)": {"highest_filled": -5.52, "lowest_empty": -3.43}}, "dipole_e_Å": -1.01}, {"state": "the leaving gas", "is": "a molecule of HCl", "lengths_Å": {"Cl120–H119": 1.28}, "stiff_vibrations_per_cm": [2974], "bonded_neighbours_Å": {"H119": "Cl120 1.28", "Cl120": "H119 1.28"}, "bader_charges_e": {"H119": 0.29, "Cl120": -0.29}, "homo_lumo_gap_eV": {"r²SCAN+rVV10": 7.77, "HSE06-D3(BJ)": 8.29}}]}, "structures": {"about": "Positions in Å of the reacting groups and the atoms that hold them, with the vacuum along +z. The slab is periodic in its plane, so two bonded atoms may be printed a cell apart. The minima and saddles are r²SCAN+rVV10's.", "the path's start": "Si1 1.78 -0.01 15.25; Si5 1.78 3.07 15.23; C13 3.55 0.00 14.63; C15 0.89 1.54 14.64; C18 3.55 3.07 14.64; C19 0.89 4.61 14.64; C23 0.89 -1.54 14.62; H119 1.77 -0.04 16.74; Cl120 1.78 3.07 17.30", "the surface after the step": "Si1 1.78 0.00 15.22; Si5 1.78 3.08 15.22; C13 3.56 0.00 14.63; C15 0.88 1.54 14.63; C18 3.56 3.07 14.63; C19 0.88 4.62 14.62; C23 0.88 -1.55 14.62"}, "notes_on_the_results": {"doubts": ["The total spin changes between the path's end and the products apart. The crossing between the spin states wasn't calculated, and may lie higher or slow the step.", "The products apart have unpaired spins, which the path's end lacks, and the stretch on which those unpair wasn't calculated.", "The program warned of the electronic state or energy of the surface after the step (changed order)."]}, "run_times": ["relaxations with the learned potential PET-MAD and D3(BJ) (120 atoms): 20 s on 8 vCPUs (Intel Xeon).", "search for the step's paths with the learned potential PET-MAD and D3(BJ) (120 atoms): 282 s on 16 vCPUs (AMD EPYC).", "r²SCAN+rVV10 relaxation in our DFT code, with the learned potential PET-MAD choosing the steps, 5 runs (118 to 120 atoms): 32 to 192 s each on 16 vCPUs (AMD EPYC).", "r²SCAN+rVV10 single point in our DFT code, with a search for lower electronic states, 8 runs (118 to 120 atoms): 51 to 244 s each on 16 vCPUs (AMD EPYC).", "r²SCAN+rVV10 search for saddles and their ends in our DFT code, with the learned potential PET-MAD choosing the steps (120 atoms): 469 s on 16 vCPUs (AMD EPYC).", "r²SCAN+rVV10 relaxation of a molecule in our DFT code, with the learned potential PET-MAD choosing the steps (2 atoms): 18 s on 8 vCPUs (AMD EPYC).", "r²SCAN+rVV10 single point of a molecule in our DFT code, with a search for lower electronic states (2 atoms): 16 s on 8 vCPUs (AMD EPYC).", "rev-vdW-DF2 single point of a molecule in our DFT code, with a search for lower electronic states (2 atoms): 11 s on 8 vCPUs (AMD EPYC).", "RPBE single point of a molecule in our DFT code, with a search for lower electronic states (2 atoms): 9 s on 8 vCPUs (AMD EPYC).", "HSE06-D3(BJ) single point of a molecule in our DFT code, with a search for lower electronic states (2 atoms): 11 s on 8 vCPUs (AMD EPYC).", "ωB97M-V single point of a molecule in our DFT code, with a search for lower electronic states (2 atoms): 26 s on 8 vCPUs (AMD EPYC).", "rev-vdW-DF2 single point in our DFT code, with a search for lower electronic states, 2 runs (118 to 120 atoms): 34 to 82 s each on 16 vCPUs (AMD EPYC).", "RPBE single point in our DFT code, with a search for lower electronic states, 2 runs (118 to 120 atoms): 31 to 62 s each on 16 vCPUs (AMD EPYC).", "HSE06-D3(BJ) single point in our DFT code, with a search for lower electronic states, 2 runs (118 to 120 atoms): 15 to 16 s each on one H200.", "ωB97M-V single point in our DFT code, with a search for lower electronic states, 2 runs (118 to 120 atoms): 33 to 44 s each on one H200.", "r²SCAN+rVV10 force constants by finite differences in our DFT code, 2 runs (118 to 120 atoms): 283 to 784 s each on 16 vCPUs (AMD EPYC).", "r²SCAN+rVV10 force constants by finite differences in our DFT code (2 atoms): 20 s on 8 vCPUs (AMD EPYC)."]}